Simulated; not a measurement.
{"formula": "ZnGa4Bi", "space_group": "C2/m", "property": "electric field gradients and quadrupole couplings", "method": {"name": "r²SCAN", "program": "dft", "known_error": "In our tests on 74 crystals, 83 quadrupole couplings of various elements lay typically 10% from the measured ones, and within 25% four times in five, though small ones can be far off."}, "notes": ["The gradients are for atoms at rest. Vzz is the tensor's principal value of largest size. A coupling is the size of eQVzz/h, for the isotope's tabulated quadrupole moment Q (Stone, IAEA, INDC(NDS)-0833, 2021, and for Bi arXiv:2503.19488). A site's number counts its element's sites in the structure's order. The gradients are calculated with harder PAW data than usual, which can change the gradients at elements other than Bi by about a tenth.", "Spin–orbit coupling is left out, which can move the gradients at and beside Bi. In our tests it moved some heavy elements' by next to nothing, and Bi's in Bi₂Se₃ by over half."], "caution": "Some of these results are doubtful; see the notes after them.", "values": {"sites": {"Zn": {"Vzz_1e21_V_per_m2": -1.28, "asymmetry": 0.97, "isotope": "67Zn", "quadrupole_coupling_size_MHz": 3.77, "highest_NQR_line_MHz": 1.0}, "Ga1": {"Vzz_1e21_V_per_m2": 8.58, "asymmetry": 0.43, "isotope": "69Ga", "quadrupole_coupling_size_MHz": 35.5, "highest_NQR_line_MHz": 18.3}, "Ga2": {"Vzz_1e21_V_per_m2": -10.1, "asymmetry": 0.32, "isotope": "69Ga", "quadrupole_coupling_size_MHz": 41.8, "highest_NQR_line_MHz": 21.3}, "Ga3": {"Vzz_1e21_V_per_m2": -4.4, "asymmetry": 0.25, "isotope": "69Ga", "quadrupole_coupling_size_MHz": 18.2, "highest_NQR_line_MHz": 9.19}, "Bi": {"Vzz_1e21_V_per_m2": 9.1, "asymmetry": 0.81, "Vzz_axis": "at 51° to its shortest bond (to Ga)", "isotope": "209Bi", "quadrupole_coupling_size_MHz": 92.8, "highest_NQR_line_MHz": 14.6}}}, "structure": {"cell": {"a": 16.099, "b": 6.093, "c": 6.377, "beta": 124.01}, "sites": [["Zn", "4i", 0.0672, 0, 0.7904], ["Ga", "4g", 0, 0.2888, 0], ["Ga", "4i", 0.1573, 0, 0.2707], ["Ga", "8j", 0.0838, 0.2952, 0.496], ["Bi", "4i", 0.2503, 0, 0.7886]], "relaxed_in": "r²SCAN", "starting_structure": "a calculated one from the Alexandria database"}, "ground_state": {"method": "r²SCAN", "program": "dft", "energy_above_hull_meV_per_atom": 119, "magnetic_order": "none"}, "notes_on_the_results": {"notes": ["By Löwdin's projections, Bi's p orbital along the axis of Vzz holds 0.98 electrons, and the two across it 1.02 each on average. These counts move charge from anions to cations, so they compare only between sites with like neighbours, and to about 0.03 electron. In our tests an imbalance of under 0.2 electron followed the gradient poorly.", "At Zn, Ga1, Ga2 and Ga3, a coarser mesh of k-points may change the gradient by up to a quarter, or by 0.04 × 10²¹ V/m² where it is small.", "Where the asymmetry is near 1, Vzz's sign and axis say little.", "The remaining notes are on the crystal's structure and ground state.", "The crystal's relaxation moved far from the starting structure."]}, "run_times": {"this_property": ["r²SCAN single point with electric field gradients, 2 runs (12 atoms, 800 eV cutoff): 63 s (768 k-points) and 66 s (360 k-points) on 16 vCPUs.", "r²SCAN single point (12 atoms, 360 k-points): 30 s on 16 vCPUs (Intel Xeon).", "Together these used 42 vCPU-minutes."]}}